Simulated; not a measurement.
{"formula": "C8H4Cl2S8", "space_group": "C2/m", "property": "plasma frequency and Fermi velocity", "method": {"name": "r²SCAN+rVV10", "program": "The DFT code and BoltzTraP2 26.3.1", "known_error": "In our tests on 28 metals, its plasma frequencies missed the measured ones by 13% in the median and were mostly too high, most of all in the magnets Fe and FeSn, at 1.7 and 2.6 times the measured."}, "notes": ["BoltzTraP2 interpolated the bands from 1842 irreducible k-points. The sums over the Fermi surface are at 300 K, without spin–orbit coupling. The plasma frequency is Drude's, unscreened. All electrons are taken to have one mean free path λ, which isn't calculated. Correlations that make electrons heavier are left out."], "caution": "The crystal's structure or ground state is in some doubt; see the notes after the results.", "structure": {"cell": {"a": 14.411, "b": 8.146, "c": 11.862, "beta": 103.87}, "sites": [["C", "4i", 0.0248, 0, 0.3065], ["C", "4i", 0.0846, 0, 0.4178], ["C", "4i", 0.1846, 0, 0.09], ["C", "4i", 0.3319, 0, 0.778], ["C", "8j", 0.076, 0.0852, 0.8898], ["C", "8j", 0.1945, 0.0849, 0.6072], ["H", "4i", 0.1659, 0, 0.1739], ["H", "4i", 0.263, 0, 0.1059], ["H", "4i", 0.3539, 0, 0.8728], ["H", "4i", 0.396, 0, 0.7442], ["S", "8j", 0.0133, 0.1813, 0.7661], ["S", "8j", 0.1381, 0.1862, 1.0116], ["S", "8j", 0.1235, 0.1813, 0.4894], ["S", "8j", 0.2373, 0.3159, 0.2721], ["Cl", "4i", 0.3265, 0, 0.3909], ["Cl", "4i", 0.427, 0, 0.1127]], "relaxed_in": "r²SCAN+rVV10", "starting_structure": "a measured one from the Crystallography Open Database"}, "values": {"plasma_frequency_eV": 0.7, "rms_fermi_velocity_1e5_m_per_s": 1.99, "resistivity_times_mean_free_path_1e-16_ohm_m2": 219, "lowest_plasma_frequency_eV": 0.39, "highest_plasma_frequency_eV": 1.07, "resistivity_times_mean_free_path_along_best_axis_1e-16_ohm_m2": 106, "resistivity_times_mean_free_path_along_worst_axis_1e-16_ohm_m2": 537}, "ground_state": {"method": "r²SCAN+rVV10", "program": "dft", "energy_above_hull_meV_per_atom": 257, "magnetic_order": "none"}, "notes_on_the_results": {"notes": ["The plasma frequency is 1.07 eV at 21° from [101], 0.43 along b and 0.39 at 10° from [10−1], with a root mean square of 0.70. On their own k-mesh, these sums have 0.073 states per eV and atom at the Fermi level.", "The resistivity times λ is 106 × 10⁻¹⁶ Ω m² at 20° from the normal to the ab plane, 418 along b and 537 at 14° from [10−1], with a harmonic mean of 219.", "The remaining notes are on the crystal's structure and ground state.", "The crystal's relaxation moved far from the starting structure.", "Its volume ends 9% smaller and its cell's b ends 8% shorter than in the measured structure from which it began. The calculation leaves out thermal and zero-point expansion.", "The ground state's Fermi level lies about 0.9 eV below a gap of about 1.2 eV, with 4 holes between them for every 44 atoms."]}, "run_times": {"this_property": ["r²SCAN+rVV10 single point with band energies, 10 runs (44 atoms, 75 k-points): from 30 s (bands at 37 k-points) to 3.0 min (bands at 921 k-points) on 16 vCPUs (Intel Xeon), summing to 19 min.", "BoltzTraP2, band interpolation and Boltzmann transport, 5 runs (44 atoms, 4 bands): from 2 s (37 irreducible k-points) to 14 s (1,842 irreducible k-points) on 4 vCPUs (AMD EPYC), summing to 23 s.", "Together these used 5.0 vCPU-hours."]}}